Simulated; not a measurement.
{"formula": "Fe5C2", "space_group": "C2/c", "property": "magnetocrystalline anisotropy and orbital moments", "method": {"name": "r²SCAN with spin–orbit coupling, in the projected form, by second variation, summed by tetrahedra, without the spins' canting", "program": "dft", "known_error": "On 20 ferromagnetic metals in our tests, given their measured structures and orders, it had the measured easy direction for 16 and the anisotropy constant within a factor of two for 10, but another order can reverse its sign. r²SCAN has no unique form for spins that can tilt. On 60 random magnets with small cells, in the DFT code but with smearing, older PAW data and coarser k-meshes, the spin–orbit part in its multicollinear form, which we trust less, differed from the projected form's by a median of 21%, and had the other sign for 6."}, "notes": ["Spin–orbit coupling is added to the collinear state by second variation. In r²SCAN the spin moments within atomic spheres are Fe1 1.91, Fe2 2.47, Fe3 2.31, C −0.15 μB.", "The anisotropy is for 0 K, and includes the dipolar energy. We haven't tested the orbital moments against measurements.", "An element's sites are numbered as they come in the structure.", "The remaining notes are on the crystal's structure and ground state.", "r²SCAN puts the magnetic metals Cr, Fe and Co too low in energy beside many of their compounds, so one that has been made can seem unstable, most of all where that element is among its competing phases.", "r²SCAN can give a metal moments that are too large, or that the real one lacks, and can choose the wrong order."], "caution": "Some of these results are doubtful; see the notes after them.", "structure": {"cell": {"a": 11.335, "b": 4.614, "c": 5.08, "beta": 98.42}, "sites": [["Fe", "4e", 0, 0.0776, 0.25], ["Fe", "8f", 0.0951, 0.42, 0.9152], ["Fe", "8f", 0.2174, 0.0909, 0.3131], ["C", "8f", 0.1126, 0.1911, 0.585]], "relaxed_in": "r²SCAN", "starting_structure": "a calculated one from the Materials Project"}, "values": {"anisotropy_constant_MJ_per_m3": 0.0018, "anisotropy_energy_meV_per_magnetic_atom": 0.0001, "hard_axis": "[403]", "direction_is_clear_of_the_k_point_error": false, "spin_magnetisation_T": 2.02, "orbital_moments_μB": {"spins along b": {"Fe1": 0.04, "Fe2": 0.062, "Fe3": 0.046, "C": -0.002}, "spins along [−0.09 0 1]": {"Fe1": 0.044, "Fe2": 0.055, "Fe3": 0.054, "C": -0.002}}}, "ground_state": {"method": "r²SCAN", "program": "dft", "energy_above_hull_meV_per_atom": 173, "magnetic_order": "ferromagnetic"}, "notes_on_the_results": {"notes": ["The easiest direction comes out as b. Spins along [−0.09 0 1] cost 0.0001 meV per magnetic atom more, and along [403], the hardest, 0.0270. The barrier between the first two is K = 0.0018 MJ/m³, to within about 0.0126 from the k-points and how they are summed. K is too near its error, so which direction is easier isn't settled.", "In meV per magnetic atom, the energy along [−0.09 0 1] less that along b is made of +0.0008 from spin–orbit coupling in second variation with smearing, +0.0000 from removing the smearing and −0.0006 from the dipolar fields between the atoms (without a sample's shape). Half the change in each element's spin–orbit energy is Fe +0.0009, C −0.0004. That splits what two elements cause together equally between them, and would add up to the first part if second order were exact. Here the shares add up to +0.0005, which is far from it, so they are at best a rough guide to which element causes the anisotropy.", "Orbital moments are means over a site's atoms, projected on orthogonalised (Löwdin) atomic orbitals, in second variation, and positive where parallel to the atom's spin.", "The anisotropy field 2|K|/M would be 0.0023 T and the hardness 0.02, but no field, magnetic hardness or energy product is given as a value, since K's sign isn't settled.", "The dipolar part is summed over the spin density of the run without spin–orbit coupling. It leaves out each atom's field on itself, taking an atom to be all the points that lie nearest to it. With touching spheres as the atoms, it would be +0.0004 meV per magnetic atom, in place of −0.0006.", "In its projected form, r²SCAN sees the spin density only along the direction that is being tested, so a tilt of the spins away from that direction has no exchange field. Symmetry lets the spins cant when they lie along some of these directions. The projected form leaves out the energy of that canting, which can exceed the whole anisotropy, and reverse its sign.", "The finest k-mesh has 3,072 points. The directions' energies are summed on it by tetrahedra, which have no smearing but converge more slowly with the k-mesh. The density, the spin and orbital moments and the elements' shares have a Gaussian smearing of 0.1 eV. The PAW data and the cutoff, of 561 eV, are the defaults of the DFT code."]}, "run_times": {"this_property": ["r²SCAN single point (14 atoms, 384 k-points, spin-polarised): 39 s on 8 vCPUs (Intel Xeon).", "NumPy and SciPy, dipolar sum over the spin density: 6 s on 8 vCPUs (Intel Xeon).", "r²SCAN single point with force-theorem magnetic anisotropy, continued from the converged state (14 atoms, 384 k-points, 3,072-point k-mesh for the non-self-consistent bands, spin-polarised): 8.5 min on 8 vCPUs (Intel Xeon).", "Together these used 74 vCPU-minutes."]}}